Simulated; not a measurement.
{"formula": "GdAlO3", "space_group": "Pnma", "property": "the elastic constants, and the bulk, shear and Young's moduli", "method": {"name": "small strains, starting from the crystal as relaxed in LDA", "program": "our DFT code", "run_in": "LDA", "as_run": ["Our DFT code strained the relaxed crystal, in LDA."], "in_general": "The cell is strained slightly along each independent direction, its atoms are relaxed, and the elastic constants are read from the stresses, in the ground state's own method and magnetic order. The moduli are Hill's means for a dense polycrystal at 0 K. They say how a perfect crystal gives at first, and nothing of when it yields or breaks. Our DFT code, VASP or ABINIT gives the forces and stresses, and our own scripts fit the constants to them. Outside our DFT code they also relax the atoms, and they correct VASP's stress for its cutoff."}, "notes": ["Our DFT code strained the relaxed crystal, in LDA."], "values": {"bulk_modulus_in_GPa": 211, "shear_modulus_in_GPa": 121, "Young's_modulus_in_GPa": 305}, "structure": {"cell": {"a": 5.25, "b": 7.352, "c": 5.181}, "sites": [["Gd", "4c", 0.0424, 0.25, 0.4903], ["Al", "4a", 0, 0, 0], ["O", "4c", 0.4844, 0.25, 0.5761], ["O", "8d", 0.2133, 0.5405, 0.7137]], "relaxed_in": "LDA", "starting_structure": "a measured one from the Crystallography Open Database"}, "notes_on_the_results": {"notes": ["Elastic constants in GPa (atoms relaxed under strains of about 1%, x along a and y in the plane of a and b): C₁₁ = 305, C₁₂ = 130, C₁₃ = 138, C₂₂ = 361, C₂₃ = 160, C₃₃ = 396, C₄₄ = 143, C₅₅ = 106, C₆₆ = 157.", "A polycrystal, by Hill's mean: bulk modulus 211 GPa, shear modulus 121 GPa, Young's modulus 305 GPa, Poisson's ratio 0.26."]}, "run_times": {"this_calculation": ["Our DFT code, LDA relaxation in a fixed cell for the elastic constants, 7 runs (20 atoms, 96 k-points, spin-polarised): from 25 s (2 steps) to 89 s (5 steps) on 16 vCPUs, summing to 7.9 min."]}}